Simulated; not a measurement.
{"formula": "Sr4O(SeO3)Se2", "space_group": "Pm", "property": "point defect", "of": {"defect": "C on O's site", "site": ["O", "1a", 0.8819, 0, 0.5886]}, "method": {"name": "r²SCAN supercell at one k-point, searched from several starting structures in PBEsol, corrected for its size, and set against HSE06's band edges", "program": "VASP 6.6.1, with our DFT code for the band edges and the permittivity, and pydefect 0.10.1 for the correction", "known_error": "Twenty-four acceptors' levels were 0.26 eV from measured ones on average, and mostly too deep; formation energies were 0.5 eV off for Schottky and Frenkel pairs, nearly all in halides, and a like calculation of neutral oxygen vacancies was 0.8 eV off."}, "notes": ["Only the nearest neighbours are listed, so longer bonds may be left out.", "The remaining notes are on the crystal's structure and ground state.", "The gap in r²SCAN is typically 20 to 30% too narrow, by our tests."], "caution": "Some of these results are doubtful; see the notes after them.", "structure": {"cell": {"a": 4.202, "b": 9.215, "c": 6.625, "beta": 108.35}, "sites": [["Sr", "1a", 0, 0, 0], ["Sr", "1b", 0.0506, 0.5, 0.0975], ["Sr", "2c", 0.7482, 0.2758, 0.4988], ["O", "1a", 0.8819, 0, 0.5886], ["O", "1b", 0.6701, 0.5, 0.332], ["O", "2c", 0.1809, 0.1422, 0.3557], ["Se", "1a", 0.2561, 0, 0.5379], ["Se", "2c", 0.4516, 0.2586, 0.8931]], "relaxed_in": "r²SCAN", "starting_structure": "a calculated one from the Alexandria database"}, "values": {"stable_charges": null, "transition_levels": null, "formation_energy_with_fermi_level_at_valence_band_top_eV": null, "formation_energy_with_fermi_level_in_mid_gap_eV": null}, "ground_state": {"method": "r²SCAN", "program": "our DFT code", "energy_above_hull_meV_per_atom": 116, "magnetic_order": "none"}, "notes_on_the_results": {"notes": ["Charges from +4 to −2 were calculated, in a supercell of 55 atoms whose images lie 11.3 Å apart. There, at one mean-value k-point, away from Γ, VASP relaxed 26 defect structures with PBEsol, and then, with r²SCAN, the best at each charge that the defect held. A relaxation stops, often at its first step in the second functional, once it is predicted to gain under 4 meV more in the first or 8 meV in the second, and that gain is counted. One that runs out of steps may have up to 50 meV left. The size correction (after Kumagai and Oba) uses a static permittivity of 11.5 to 14.8 by axis. Of three sites it is on the one that is lowest at a charge of −2, by 0.44 and 4.78 eV in PBEsol. Its other charges were started only there, and on another site its levels may differ.", "The band edges are HSE06's, by our DFT code, 3.4 eV apart. Aligned by the mean electrostatic potential, HSE06's valence-band top lies 0.34 eV below r²SCAN's, and its conduction-band bottom 0.14 eV above r²SCAN's, whose gap is 2.87 eV with the supercell's settings. Unless it is said below, a deep level stays put while those edges move, so its depth changes by that edge's shift.", "The defect's levels aren't settled, since at a charge of +1 a run didn't finish or didn't settle, and at a charge of +2 and −2 the whole cell rearranged. Started from the same rearrangement, the perfect supercell gains nothing that matters in PBEsol, so the rearrangement is the defect's own, and reaches too far for this cell.", "The study goes on without counting those runs of the defect, so none of the numbers below is settled. As the Fermi level rises through the gap, the defect's charge goes from +1 to 0, then −1. (+1/0) lies 0.62 eV above the valence-band top and 2.73 eV below the conduction-band bottom. (0/−1) lies 1.71 eV above the valence-band top and 1.64 eV below the conduction-band bottom.", "At a charge of −1, with one unpaired electron and 83% of the atoms' spin on two Se, it has 2 O at 1.30 Å, where O had 1 Se at 1.71 Å (of which 1 Se is now 3.85 Å away), and lies 1.4 Å off the site, and one Se atom has moved 3.3 Å off its site. At a charge of 0, it has 2 O at 1.31 Å, where O had 1 Se at 1.71 Å (of which 1 Se is now 3.61 Å away), and lies 1.4 Å off the site, and one Se atom has moved 3.0 Å off its site. At a charge of +1, with one unpaired electron and 41% of the atoms' spin on one C, it has 2 O at 1.27 Å, where O had 1 Se at 1.71 Å (of which 1 Se is now 2.91 Å away), and lies 1.6 Å off the site, and one Se atom has moved 2.5 Å off its site.", "Formation energy, not settled: 3.79 eV with the Fermi level in mid-gap (3.17 eV at the valence-band top and 2.15 eV at the conduction-band bottom), under the conditions of growth that favour the defect most, with chemical potentials, counted from the elements at 0 K, of −2.69 eV for C and −1.84 eV for O, in equilibrium with solid SrO from the Materials Project, solid SrSe from the Materials Project, solid SrSeO₃ from the Materials Project and solid SrCO₃ from the Materials Project. These energies put the crystal 116 meV per atom above its competing phases of other formulas, so it is taken as level with them, which narrows the chemical potentials' range or fixes them.", "At a charge of −1 the defect can capture a hole from the valence-band top, which frees 1.71 eV. Its luminescence isn't settled, since its levels aren't, so these numbers are only for information. The atoms then move, by 7.8 amu^½ Å in mass-weighted distance, and give 1.20 eV to phonons, so the emission peaks at 0.51 eV. Of that relaxation, 0.22 eV is the correction for the cell's size, mostly for the ions' polarisation beyond it. The motion and its forces are only those within the cell. By the forces that set off that motion, the phonons' mean energy is 18 meV, and so the Huang–Rhys factor is 68. That makes the band 0.34 eV wide at half its height in the cold, and 0.60 eV at 300 K. The two states' parabolas cross 0.05 eV up, which is the classical barrier to capture without light. Any error in HSE06's gap passes into these energies.", "At a charge of +4, +2, +1 and −2 at least one starting structure didn't settle, or rearranged the whole cell, and is left out.", "These further numbers aren't settled. States at a charge of +2 and −2 aren't counted, since the whole cell rearranged. If they are counted, then by r²SCAN's own states, at +4, +3, +2, +1, 0, −1 and −2, (+2/+1) lies 0.17 eV above the valence-band top, and (0/−2) lies 1.05 eV above the valence-band top. The formation energy in mid-gap is then 2.54 eV, under the conditions of growth that favour the defect most."]}, "run_times": {"this_property": ["Our DFT code, r²SCAN single point (11 atoms, 40 k-points): 14 s on 4 vCPUs (AMD EPYC).", "Our DFT code, HSE06 single point with band energies (11 atoms, 40 k-points, bands at 4 k-points): 97 s on 16 vCPUs (AMD EPYC).", "Our DFT code, r²SCAN single point with band energies (11 atoms, 90 k-points, bands at 4 k-points): 19 s on 4 vCPUs (AMD EPYC).", "Our DFT code, r²SCAN DFPT Γ-point phonons, permittivity and Born charges with their ground state (11 atoms, 60 k-points, further k-points of its own for the field's response): 40 s on 16 vCPUs (AMD EPYC).", "pydefect, finite-size charge corrections, 30 runs: 2 to 4 s each on 4 vCPUs, summing to 66 s.", "Its runs, timed or not, include those on the perfect crystal, and any on an element, but not those behind its hull of competing phases."]}}